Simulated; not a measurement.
{"molecule": "LuOCl", "what": "How chlorooxolutetium ionises, takes up an electron and breaks into ions, in the gas", "formula": "ClLuO", "about": "Each species is calculated as one molecule in vacuum, in its lowest form found. Molecules are chosen to fill series, and some have never been made.", "series": ["The ions of MOCl, in the gas", "Ions by the loss of O from MOCl, in the gas", "Ions by the loss of Cl from MOCl, in the gas"], "method": {"program": "PySCF 2.15.1, with density fitting. Our own code converges most of its orbitals, by direct minimisation, moves the atoms, and does some of its sums in a faster order.", "structures": "Relaxed in ωB97X-D3(BJ) and def2-TZVP (def2-SVP on C and H past 12 atoms), with core potentials beyond Kr, and with diffuse s and p functions for an anion. Differences of its forces gave the harmonic vibrations. Hirshfeld's charges and spins rest on spherical, spin-restricted Hartree–Fock atoms in their ground configurations, with fractional fillings.", "search": "A neutral's shapes, conformers and spins were searched with the learned potential OrbMol-v2, and then with DFT. Each ion was relaxed in its likely spins, first in def2-SVP, from the neutral's structure, from forms that the potential proposed and, with up to 8 atoms, from stretched and bent ones. It's the lowest form that any start reached, even if its bonds changed. Other isomers weren't searched for, and may lie lower.", "energies": "Differences of single points on those structures, with all electrons and scalar relativity (X2C), in x2c-TZVPPall with diffuse s, p and d functions (on H, x2c-TZVPall with a diffuse s). Each electronic state is the lowest found in ωB97X-D3(BJ), and the other methods start from it. Open shells are unrestricted, and so is a singlet where that was found to lower it. The main method is ωB97M-V, whose VV10 term is added after convergence, and B2GP-PLYP is a double hybrid. Each species has the spin that is lowest in ωB97M-V, unless all three other functionals put another lower. PBE0, and r²SCAN more so, tend to spread a hole or an extra electron too widely, which makes such ions too stable. An anion counts only if it holds its electron, in ωB97M-V and at its own structure, since the energy of one that doesn't depends on the basis.", "CCSD(T)": "On BHandHLYP's determinant of the same state, in x2c-QZVPPall with diffuse s to f functions (on H, x2c-TZVPPall with diffuse s and p). The empty orbitals are cut to the natural ones with fillings over about 10⁻⁴, and MP2 adds the rest. The valence is correlated, with the outer core of groups 1 to 12 and the filled d shell of groups 13 and 14. It isn't extrapolated to a complete basis.", "shared_terms": "Every method's value includes the same spin–orbit shift, from two-component X2C with Boettger's screening, in a split-valence basis, with 30% exact and 70% non-collinear Slater exchange, whose spin part is scaled where a transition metal's spin would otherwise change. In tests that scaling itself lowered a state by up to 0.14 eV (2% of an ionisation energy), and which states had it isn't recorded. The shift can also miss much of a degenerate level's lowering, which matters most in small radicals of heavy metals. Adiabatic values and thresholds are for 0 K, with the same unscaled zero-point energies. Vertical ones have none. An affinity is positive where the anion lies below the neutral."}, "checks_against_measurements": ["On 24 measured vertical ionisation energies of transition metals' compounds (d⁰ and d¹⁰ halides and oxides, metallocenes and two carbonyls), ωB97M-V is off by a mean of 0.22 eV (2.3%), which passes the limit of 5% that was set beforehand, as do its trends. It had no case like this one, so this counts as unchecked.", "On 23 measured adiabatic ionisation energies of transition metals' compounds (small oxides, carbonyls, Cp compounds and three monofluorides), ωB97M-V is off by a mean of 0.22 eV (2.9%), which passes the limit of 5% that was set beforehand, as do its trends. It had no case like this one, so this counts as unchecked.", "On 36 measured adiabatic electron affinities of transition metals' compounds (mostly oxides and carbonyls, with only two halides), ωB97M-V is off by a mean of 0.20 eV (9.8%), which passes the limit of 12% that was set beforehand, as do its trends. It had no case like this one, so this counts as unchecked.", "On 14 measured vertical detachment energies (two thirds of them of metal halides' closed-shell anions), ωB97M-V is off by a mean of 0.13 eV (2.7%), but that is too few to judge. It gave no value for 1 more. Its mean signed error is -2.0%, and its largest is 0.22 eV. Its differences between related molecules are 17% off, and 5 of the 5 that are clearly not zero have the right sign. The other methods' mean errors are PBE0-D3(BJ) 11.1% on 14, r²SCAN-D4 15.0% on 14, B2GP-PLYP-D3(BJ) 5.4% on 14, CCSD(T) 1.2% on 14.", "On 16 measured thresholds of dissociative ionisation (of halomethanes, three hydrides and three carbonyls), ωB97M-V is off by a mean of 0.25 eV (2.1%), which passes the limit of 3% that was set beforehand, as do its trends. It had no case like this one, so this counts as unchecked.", "Vertical affinities and the other thresholds have no check of their own."], "check_of_the_search": "120 of these molecules, of up to 25 atoms, were drawn at random and calculated again from other starts, with twice the search. Of 63 main-group ones, 59 kept their ionisation energies and adiabatic affinity within 0.05 eV (about 0.5% of an ionisation energy), and in 1 a value changed by over 0.2 eV or only one search found the ion. Of 57 with a transition metal, 54 kept their ionisation energies and adiabatic affinity within 0.05 eV (about 0.5% of an ionisation energy), and in none a value changed by over 0.2 eV or only one search found the ion.", "check_in_a_second_code": "Psi4 1.11 repeated ωB97M-V's single points for 56 small molecules drawn at random, from its own first guess and with no search for the electronic state. Of 99 adiabatic ionisation energies and affinities, 88 agree within 0.02 eV (about 0.2% of an ionisation energy, or 1% of an affinity), and 9 differ by over 0.1 eV. In 8 of those Psi4's total energies are the higher, as they would be if it stopped in a higher state. The median difference is 0.3 meV. ", "ionisation": {"vertical_ionisation_energy": {"eV": {"ωB97M-V": 9.17, "PBE0-D3(BJ)": 9.08, "r²SCAN-D4": 9.03, "B2GP-PLYP-D3(BJ)": 9.36, "CCSD(T)": 9.3}, "agreement": "They agree on its sign, and span 0.33 eV (4% of ωB97M-V's).", "of_which_eV": {"spin–orbit": 0.0}}, "adiabatic_ionisation_energy": {"eV": {"ωB97M-V": 8.66, "PBE0-D3(BJ)": 8.63, "r²SCAN-D4": 8.7, "B2GP-PLYP-D3(BJ)": 8.83, "CCSD(T)": 8.78}, "agreement": "They agree on its sign, and span 0.20 eV (2% of ωB97M-V's).", "of_which_eV": {"zero-point": -0.01, "spin–orbit": 0.01}}, "the_ion's_relaxation_from_the_neutral's_structure_in_ωB97M-V_eV": -0.51, "the_orbital_that_is_emptied_in_ωB97M-V": {"percent_on": {"O 2p": 81, "Cl 3p": 6, "beyond the free atoms' filled and partly filled shells": 6}, "rms_radius_Å": 1.4, "without_that_electron_it_is_a": "doublet"}}, "attachment": {"vertical_electron_affinity": {"eV": {"ωB97M-V": 1.52, "PBE0-D3(BJ)": 1.63, "r²SCAN-D4": 1.62, "B2GP-PLYP-D3(BJ)": 1.56, "CCSD(T)": 1.55}, "agreement": "They agree on its sign, and span 0.11 eV (7% of ωB97M-V's).", "of_which_eV": {"spin–orbit": 0.0}}, "adiabatic_electron_affinity": {"eV": {"ωB97M-V": 1.63, "PBE0-D3(BJ)": 1.72, "r²SCAN-D4": 1.7, "B2GP-PLYP-D3(BJ)": 1.7, "CCSD(T)": 1.72}, "agreement": "They agree on its sign, and span 0.09 eV (6% of ωB97M-V's).", "of_which_eV": {"zero-point": 0.01, "spin–orbit": 0.0}}, "anion's_vertical_detachment_energy": {"eV": {"ωB97M-V": 1.69, "PBE0-D3(BJ)": 1.8, "r²SCAN-D4": 1.78, "B2GP-PLYP-D3(BJ)": 1.72, "CCSD(T)": 1.71}, "agreement": "They agree on its sign, and span 0.11 eV (7% of ωB97M-V's).", "of_which_eV": {"spin–orbit": 0.0}}, "the_ion's_relaxation_from_the_neutral's_structure_in_ωB97M-V_eV": -0.11, "the_extra_electron's_orbital_in_the_relaxed_anion_in_ωB97M-V": {"percent_on": {"Lu 6s": 64, "Lu 5d": 7, "beyond the free atoms' filled and partly filled shells": 23}, "rms_radius_Å": 2.4, "without_that_electron_it_is_a": "singlet"}}, "breaking": {"a_threshold_is": "The least energy that an electron has to bring, for two parts at rest in their lowest forms. An ion can appear later than that, since no barrier or rate of breaking is calculated, and attachment happens only at the molecule's resonances, which aren't calculated either. A negative threshold means that the step gives out energy. To break a bond into neutrals or an ion pair, an electron usually has to excite the molecule first, which can take several eV more than the energy given. Only the breaks that are listed were calculated, and another, such as one within a ligand or the loss of H2 or HX, may need less.", "breaks": [{"parts": [{"species": "LuCl", "name": "lutetium monochloride", "spins": {"LuCl": "singlet", "LuCl⁺": "doublet", "LuCl⁻": "doublet"}, "in_ωB97M-V_eV": {"adiabatic ionisation energy": 7.23, "adiabatic electron affinity": 0.18}}, {"species": "O", "name": "oxygen atom", "spins": {"O": "triplet", "O⁺": "quartet", "O⁻": "doublet"}, "in_ωB97M-V_eV": {"adiabatic ionisation energy": 13.79, "adiabatic electron affinity": 1.47}}], "thresholds": [{"bond dissociation energy at 0 K": "LuOCl → LuCl + O", "eV": {"ωB97M-V": 5.41, "PBE0-D3(BJ)": 5.54, "r²SCAN-D4": 6.12, "B2GP-PLYP-D3(BJ)": 5.49, "CCSD(T)": 5.45}, "agreement": "They agree on its sign, and span 0.71 eV (13% of ωB97M-V's).", "of_which_eV": {"zero-point": -0.06, "spin–orbit": 0.03}}, {"dissociative ionisation": "e⁻ + LuOCl → LuCl⁺ + O + 2 e⁻", "eV": {"ωB97M-V": 12.64, "PBE0-D3(BJ)": 12.51, "r²SCAN-D4": 12.94, "B2GP-PLYP-D3(BJ)": 12.52, "CCSD(T)": 12.57}, "agreement": "They agree on its sign, and span 0.43 eV (3% of ωB97M-V's).", "of_which_eV": {"zero-point": -0.06, "spin–orbit": 0.03}, "dissociation_energy_of_LuOCl⁺_into_these_in_ωB97M-V_eV": 3.98}, {"dissociative ionisation": "e⁻ + LuOCl → LuCl + O⁺ + 2 e⁻", "eV": {"ωB97M-V": 19.2, "PBE0-D3(BJ)": 19.37, "r²SCAN-D4": 19.81, "B2GP-PLYP-D3(BJ)": 19.14, "CCSD(T)": 18.95}, "agreement": "They agree on its sign, and span 0.86 eV (4% of ωB97M-V's).", "of_which_eV": {"zero-point": -0.06, "spin–orbit": 0.03}, "dissociation_energy_of_LuOCl⁺_into_these_in_ωB97M-V_eV": 10.54}, {"dissociative attachment": "e⁻ + LuOCl → LuCl⁻ + O", "eV": {"ωB97M-V": 5.23, "PBE0-D3(BJ)": 5.11, "r²SCAN-D4": 5.57, "B2GP-PLYP-D3(BJ)": 5.26, "CCSD(T)": 5.06}, "agreement": "They agree on its sign, and span 0.51 eV (10% of ωB97M-V's).", "of_which_eV": {"zero-point": -0.06, "spin–orbit": -0.11}, "dissociation_energy_of_LuOCl⁻_into_these_in_ωB97M-V_eV": 6.86}, {"dissociative attachment": "e⁻ + LuOCl → LuCl + O⁻", "eV": {"ωB97M-V": 3.94, "PBE0-D3(BJ)": 4.18, "r²SCAN-D4": 4.64, "B2GP-PLYP-D3(BJ)": 4.12, "CCSD(T)": 4.05}, "agreement": "They agree on its sign, and span 0.70 eV (18% of ωB97M-V's).", "of_which_eV": {"zero-point": -0.06, "spin–orbit": 0.03}, "dissociation_energy_of_LuOCl⁻_into_these_in_ωB97M-V_eV": 5.58}, {"ion pair": "e⁻ + LuOCl → LuCl⁺ + O⁻ + e⁻", "eV": {"ωB97M-V": 11.18, "PBE0-D3(BJ)": 11.14, "r²SCAN-D4": 11.45, "B2GP-PLYP-D3(BJ)": 11.15, "CCSD(T)": 11.18}, "agreement": "They agree on its sign, and span 0.31 eV (3% of ωB97M-V's).", "of_which_eV": {"zero-point": -0.06, "spin–orbit": 0.03}}]}, {"parts": [{"species": "LuO", "name": "lutetium monoxide", "spins": {"LuO": "doublet", "LuO⁺": "singlet", "LuO⁻": "singlet"}, "in_ωB97M-V_eV": {"adiabatic ionisation energy": 6.74, "adiabatic electron affinity": 1.68}}, {"species": "Cl", "name": "chlorine atom", "spins": {"Cl": "doublet", "Cl⁺": "triplet", "Cl⁻": "singlet"}, "in_ωB97M-V_eV": {"adiabatic ionisation energy": 12.99, "adiabatic electron affinity": 3.59}}], "thresholds": [{"bond dissociation energy at 0 K": "LuOCl → LuO + Cl", "eV": {"ωB97M-V": 4.55, "PBE0-D3(BJ)": 4.36, "r²SCAN-D4": 4.5, "B2GP-PLYP-D3(BJ)": 4.35, "CCSD(T)": 4.4}, "agreement": "They agree on its sign, and span 0.20 eV (4% of ωB97M-V's).", "of_which_eV": {"zero-point": -0.03, "spin–orbit": -0.03}}, {"dissociative ionisation": "e⁻ + LuOCl → LuO⁺ + Cl + 2 e⁻", "eV": {"ωB97M-V": 11.29, "PBE0-D3(BJ)": 11.24, "r²SCAN-D4": 11.36, "B2GP-PLYP-D3(BJ)": 11.17, "CCSD(T)": 11.12}, "agreement": "They agree on its sign, and span 0.24 eV (2% of ωB97M-V's).", "of_which_eV": {"zero-point": -0.02, "spin–orbit": -0.02}, "dissociation_energy_of_LuOCl⁺_into_these_in_ωB97M-V_eV": 2.63}, {"dissociative ionisation": "e⁻ + LuOCl → LuO + Cl⁺ + 2 e⁻", "eV": {"ωB97M-V": 17.54, "PBE0-D3(BJ)": 17.33, "r²SCAN-D4": 17.53, "B2GP-PLYP-D3(BJ)": 17.24, "CCSD(T)": 17.3}, "agreement": "They agree on its sign, and span 0.30 eV (2% of ωB97M-V's).", "of_which_eV": {"zero-point": -0.03, "spin–orbit": 0.0}, "dissociation_energy_of_LuOCl⁺_into_these_in_ωB97M-V_eV": 8.88}, {"dissociative attachment": "e⁻ + LuOCl → LuO⁻ + Cl", "eV": {"ωB97M-V": 2.87, "PBE0-D3(BJ)": 2.88, "r²SCAN-D4": 3.12, "B2GP-PLYP-D3(BJ)": 2.84, "CCSD(T)": 2.77}, "agreement": "They agree on its sign, and span 0.35 eV (12% of ωB97M-V's).", "of_which_eV": {"zero-point": -0.03, "spin–orbit": -0.03}, "dissociation_energy_of_LuOCl⁻_into_these_in_ωB97M-V_eV": 4.5}, {"dissociative attachment": "e⁻ + LuOCl → LuO + Cl⁻", "eV": {"ωB97M-V": 0.97, "PBE0-D3(BJ)": 0.84, "r²SCAN-D4": 0.93, "B2GP-PLYP-D3(BJ)": 0.84, "CCSD(T)": 0.88}, "agreement": "They agree on its sign, and span 0.13 eV (13% of ωB97M-V's).", "of_which_eV": {"zero-point": -0.03, "spin–orbit": 0.01}, "dissociation_energy_of_LuOCl⁻_into_these_in_ωB97M-V_eV": 2.6}, {"ion pair": "e⁻ + LuOCl → LuO⁺ + Cl⁻ + e⁻", "eV": {"ωB97M-V": 7.71, "PBE0-D3(BJ)": 7.72, "r²SCAN-D4": 7.79, "B2GP-PLYP-D3(BJ)": 7.67, "CCSD(T)": 7.6}, "agreement": "They agree on its sign, and span 0.19 eV (2% of ωB97M-V's).", "of_which_eV": {"zero-point": -0.02, "spin–orbit": 0.02}}]}], "notes": ["In ωB97M-V the lowest dissociative ionisation here is e⁻ + LuOCl → LuO⁺ + Cl + 2 e⁻, at 11.29 eV. It's the lowest in the other methods too.", "In ωB97M-V the lowest dissociative attachment here is e⁻ + LuOCl → LuO + Cl⁻, at 0.97 eV. It's the lowest in the other methods too."]}, "structures": [{"species": "LuOCl", "spin": "singlet", "starts_relaxed": {"by the learned potential": 8, "by DFT": 5}, "in_ωB97X-D3(BJ)": {"parts": [{"part": "Lu", "count": 1, "Hirshfeld_charge_e": 0.97}, {"part": "O", "count": 1, "distances_Å": {"Lu–O": 1.787}, "Hirshfeld_charge_e": -0.63}, {"part": "Cl", "count": 1, "distances_Å": {"Lu–Cl": 2.435}, "Hirshfeld_charge_e": -0.34}], "angles_degrees": {"Cl–Lu–O": [119]}, "zero_point_energy_eV": 0.083, "harmonic_wavenumbers_cm⁻¹": "133 335 867", "atoms_Å": "Lu 0.000 0.000 0.000; O -0.271 -1.758 0.171; Cl 1.934 1.004 1.088"}}, {"species": "LuOCl⁺", "spin": "doublet", "⟨S²⟩_in_ωB97M-V": 0.76, "starts_relaxed": {"by the learned potential": 20, "by DFT": 8}, "in_ωB97X-D3(BJ)": {"parts": [{"part": "Lu", "count": 1, "Hirshfeld_charge_e": 1.37, "Hirshfeld_spin": 0.05}, {"part": "O", "count": 1, "distances_Å": {"Lu–O": 1.967}, "Hirshfeld_charge_e": -0.23, "Hirshfeld_spin": 0.92}, {"part": "Cl", "count": 1, "distances_Å": {"Lu–Cl": 2.296}, "Hirshfeld_charge_e": -0.14, "Hirshfeld_spin": 0.02}], "angles_degrees": {"Cl–Lu–O": [108]}, "zero_point_energy_eV": 0.072, "harmonic_wavenumbers_cm⁻¹": "105 417 634", "atoms_Å": "Lu 0.000 0.000 0.000; O -0.085 -1.927 0.386; Cl 1.825 0.879 1.080"}}, {"species": "LuOCl⁻", "spin": "doublet", "⟨S²⟩_in_ωB97M-V": 0.75, "starts_relaxed": {"by the learned potential": 20, "by DFT": 8}, "in_ωB97X-D3(BJ)": {"parts": [{"part": "Lu", "count": 1, "Hirshfeld_charge_e": 0.17, "Hirshfeld_spin": 0.96}, {"part": "O", "count": 1, "distances_Å": {"Lu–O": 1.83}, "Hirshfeld_charge_e": -0.72, "Hirshfeld_spin": 0.01}, {"part": "Cl", "count": 1, "distances_Å": {"Lu–Cl": 2.535}, "Hirshfeld_charge_e": -0.45, "Hirshfeld_spin": 0.03}], "angles_degrees": {"Cl–Lu–O": [119]}, "zero_point_energy_eV": 0.074, "harmonic_wavenumbers_cm⁻¹": "131 270 792", "atoms_Å": "Lu 0.000 0.000 0.000; O -0.279 -1.799 0.190; Cl 2.008 1.056 1.132"}}], "run_times": ["search over shapes, conformers and spins, with the learned potential OrbMol-v2, 3 runs (2 to 3 atoms): 10 to 12 s each on 4 vCPUs (AMD EPYC).", "ωB97X-D3(BJ) relaxations of a neutral species, with its vibrations, and its single points in four functionals and with spin–orbit coupling, and its ions at that structure, its Hartree–Fock orbitals and its dipole in small fields, in PySCF, 5 runs (1 to 3 atoms): 20 to 625 s each on 4 vCPUs (AMD EPYC).", "CCSD(T) in a quadruple-zeta basis, in PySCF, 3 runs (3 atoms): 123 to 432 s each on 8 vCPUs (AMD EPYC).", "search over the ions' shapes, conformers and spins, with the learned potential OrbMol-v2 (3 atoms): 19 s on 4 vCPUs (AMD EPYC).", "ωB97X-D3(BJ) relaxations of a cation, with its vibrations, and its single points in four functionals and with spin–orbit coupling, in PySCF, 5 runs (1 to 3 atoms): 7 to 592 s each on 4 vCPUs (AMD EPYC).", "ωB97X-D3(BJ) relaxations of an anion, with its vibrations, and its single points in four functionals and with spin–orbit coupling, in PySCF, 5 runs (1 to 3 atoms): 10 to 567 s each on 4 vCPUs (AMD EPYC).", "CCSD(T) in a quadruple-zeta basis, in PySCF, 12 runs (1 to 2 atoms): 5 to 280 s each on 4 vCPUs (AMD EPYC)."]}